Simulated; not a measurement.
{"formula": "C12H22Co5O14", "space_group": "P-1", "property": "magnetic ground state among collinear orders", "method": {"name": "r²SCAN+rVV10", "program": "dft", "known_error": "On insulators without a U in our tests, it told rightly whether a magnet has a net moment or is an antiferromagnet in 124 of 135, missed measured ordered moments by 0.4 μB on average, and gave an order to 9 of 22 that really have none. Its competing phases and elements may have used one too. Put on one zero, their energies agreed within 0.13 meV per atom in nine of ten, but about one magnetic run in fifty ended in another state."}, "notes": ["The moments are spins alone, and a site's is that within a sphere whose radius is about 0.4 of its atom's shortest bond.", "A label such as Co1 counts that element's sites, in the structure's order.", "Without a U, the gap in r²SCAN+rVV10 of a compound with moments on an open d shell can be several times too narrow."], "caution": "Some of these results are doubtful; see the notes after them.", "structure": {"cell": {"a": 6.285, "b": 6.94, "c": 11.312, "alpha": 80.33, "beta": 84.35, "gamma": 74}, "sites": [["Co", "1a", 0, 0, 0], ["Co", "2i", 0.2996, 0.5885, 0.087], ["Co", "2i", 0.3399, 0.2103, 0.9487], ["H", "2i", 0.0601, 0.5142, 0.718], ["H", "2i", 0.0584, 0.7291, 0.4483], ["H", "2i", 0.0462, 0.2259, 0.8146], ["H", "2i", 0.0926, 0.9392, 0.6052], ["H", "2i", 0.1565, 0.3103, 0.3551], ["H", "2i", 0.2845, 0.5388, 0.5056], ["H", "2i", 0.31, 0.7419, 0.6642], ["H", "2i", 0.2977, 0.5877, 0.8504], ["H", "2i", 0.2981, 0.9753, 0.409], ["H", "2i", 0.3729, 0.8638, 0.9017], ["H", "2i", 0.4746, 0.2187, 0.5417], ["C", "2i", 0.0102, 0.3223, 0.3062], ["C", "2i", 0.088, 0.2362, 0.1904], ["C", "2i", 0.1568, 0.7741, 0.617], ["C", "2i", 0.2111, 0.7028, 0.4948], ["C", "2i", 0.367, 0.8106, 0.4169], ["C", "2i", 0.4159, 0.7609, 0.2899], ["O", "2i", 0.0043, 0.8869, 0.8376], ["O", "2i", 0.027, 0.2587, 0.8956], ["O", "2i", 0.2425, 0.2954, 0.1248], ["O", "2i", 0.3108, 0.6501, 0.2567], ["O", "2i", 0.344, 0.8913, 0.9839], ["O", "2i", 0.3594, 0.5006, 0.9212], ["O", "2i", 0.4417, 0.164, 0.774]], "relaxed_in": "r²SCAN+rVV10", "starting_structure": "a measured one from the Crystallography Open Database"}, "values": {"magnetic_order": "ferrimagnetic", "kind_of_order_is_decided_in_this_method": false, "net_moment_μB_per_formula_unit": 3.0, "magnetisation_T": 0.075, "site_moments_μB": {"Co1": 2.51, "Co2": 2.55, "Co3": -2.52, "O1": 0.03, "O4": 0.03}, "list_of_orders": [{"order": "spins opposed in all of the Co1–Co3 pairs at 2.89 Å, none of the Co1–Co2 pairs at 3.02 Å, none of the Co2–Co2 pairs at 3.14 Å, all of the Co2–Co3 pairs at 3.91 Å, all of the Co1–Co3 pairs at 4.06 Å, all of the Co2–Co3 pairs at 4.43 Å and none at 9.59 Å", "energy_meV_per_magnetic_atom": -28}, {"order": "the ground state's order (spins opposed in all of the Co1–Co3 pairs at 2.89 Å, none of the Co1–Co2 pairs at 3.02 Å, none of the Co2–Co2 pairs at 3.14 Å, all of the Co2–Co3 pairs at 3.91 Å, all of the Co1–Co3 pairs at 4.06 Å, all of the Co2–Co3 pairs at 4.43 Å and all at 9.59 Å)", "energy_meV_per_magnetic_atom": -28}, {"order": "spins opposed in all of the Co1–Co3 pairs at 2.89 Å, none of the Co1–Co2 pairs at 3.02 Å, all of the Co2–Co2 pairs at 3.14 Å, all of the Co2–Co3 pairs at 3.91 Å, all of the Co1–Co3 pairs at 4.06 Å, all of the Co2–Co3 pairs at 4.43 Å and all at 9.59 Å", "energy_meV_per_magnetic_atom": -25}, {"order": "parallel spins", "energy_meV_per_magnetic_atom": 0}]}, "ground_state": {"method": "r²SCAN+rVV10", "program": "dft", "energy_above_hull_meV_per_atom": 88}, "notes_on_the_results": {"notes": ["By their coarse meshes of k-points, the list's energies can be several meV off.", "The magnetic order is undecided, since the lowest states are too close to rank with confidence. One of them has opposed spins and no net moment, and the values are for another. Spins are opposed in all of the Co1–Co3 pairs at 2.87 Å and in all of the Co2–Co3 pairs at 2.94 Å. The pairs that O bridges at over 140° are Co–O–Co at 3.91 to 4.40 Å (147 to 159°), all opposed.", "This is the lowest state found from 38 collinear starts. The list's distances and energies, per Co, are from rougher runs with fewer k-points, on the structure relaxed from parallel spins. With the two compared states relaxed and with the full k-points, this state lies 30 meV per Co below parallel spins. The list leaves out further states, from −25 up."]}}